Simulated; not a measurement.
{"formula": "SrCuAl2Si", "space_group": "I4mm", "property": "relaxed structure and formation energy", "method": {"name": "r²SCAN", "program": "dft", "known_error": "On alloys and other crystals with few anions or none in our tests, it missed measured formation enthalpies by 0.05 eV per atom and volumes by 1.5% on average. Its competing phases and elements may have used one too. Put on one zero, their energies agreed within 0.13 meV per atom in nine of ten, but about one magnetic run in fifty ended in another state."}, "notes": ["A learned potential took the relaxation's first steps, and DFT finished it. No distortion of lower symmetry was looked for, except any that an order of spins or orbitals brings, so the crystal may be unstable against one.", "The hull is built from a list of measured and predicted phases of these elements, in the same method. Most of those were relaxed by a learned potential and then loosely by DFT, which in a few left the potential's cell as it was.", "In our tests the cohesive energies of 22 transition metals missed by 0.4 eV per atom on average, and a compound carries its elements' errors in proportion.", "The states at the Fermi level are averaged over about 0.1 eV.", "Our list of phases has no other structure of this formula, so none was compared."], "structure": {"cell": {"a": 4.167, "c": 10.958}, "sites": [["Sr", "2a", 0, 0, 0], ["Cu", "2a", 0, 0, 0.3776], ["Al", "4b", 0, 0.5, 0.2514], ["Si", "2a", 0, 0, 0.6016]], "relaxed_in": "r²SCAN", "before_relaxation": {"source": "a calculated one, made by putting other elements into a structure from the Materials Project or the Crystallography Open Database and relaxing it with the learned potential PET-OMat", "space_group": "I4mm", "cell": {"a": 4.193, "c": 10.97}, "sites": [["Sr", "2a", 0, 0, 0], ["Cu", "2a", 0, 0, 0.3776], ["Al", "4b", 0, 0.5, 0.25], ["Si", "2a", 0, 0, 0.6023]]}}, "values": {"formation_energy_eV_per_atom": -0.406, "energy_above_hull_meV_per_atom": 0, "cohesive_energy_eV_per_atom": 3.91, "band_gap_eV": 0.0, "states_at_fermi_level_per_eV_per_atom": 0.24, "unenhanced_sommerfeld_coefficient_mJ_per_K2_per_mol_of_atoms": 0.56, "density_g_per_cm3": 4.07, "volume_Å3_per_atom": 19.03, "magnetic_order": "none", "dimensions_of_bonding": 3, "is_polar": true, "nearest_neighbours_Å": {"Cu–Si": 2.45, "Cu–Al": 2.5, "Sr–Si": 3.15}, "neighbours": {"Sr": "4 Si at 3.15 Å, 4 Cu at 3.24 Å and 8 Al (4 at 3.43 and 4 at 3.45 Å)", "Cu": "1 Si at 2.45 Å, 4 Al at 2.50 Å and 4 Sr at 3.24 Å", "Al": "2 Cu at 2.50 Å, 2 Si at 2.65 Å, 4 Al at 2.95 Å and 4 Sr (2 at 3.43 and 2 at 3.45 Å) [distorted cuboctahedron]", "Si": "1 Cu at 2.45 Å, 4 Al at 2.65 Å and 4 Sr at 3.15 Å"}, "lowest_mixture_of_other_formulas": [{"formula": "SrCu2Al5", "space_group": "Immm", "share_of_atoms": 0.582, "formation_energy_eV_per_atom": -0.324, "structure_is_from": "Alexandria"}, {"formula": "Sr2CuSi3", "space_group": "Fmmm", "share_of_atoms": 0.327, "formation_energy_eV_per_atom": -0.549, "structure_is_from": "OQMD"}, {"formula": "SrAl2Si2", "space_group": "P-3m1", "share_of_atoms": 0.091, "formation_energy_eV_per_atom": -0.357, "structure_is_from": "the Materials Project"}], "energy_above_that_mixture_meV_per_atom": -6}, "notes_on_the_results": {"notes": ["The formation energy is relative to fcc Sr (ferromagnetic in r²SCAN, unlike the real metal; the moments lower it by about 8 meV per atom), fcc Cu, fcc Al and diamond Si.", "The relaxed crystal is itself among the listed phases, one from our own calculations.", "No moments survive from a start with parallel spins."]}, "run_times": {"relaxation_and_ground_state": ["r²SCAN single point, 4 runs (5 atoms): from 6 s (400 k-points, light settings) to 15 s (128 k-points, spin-polarised) on 4 vCPUs (AMD EPYC), summing to 41 s.", "r²SCAN relaxation, 2 runs (5 atoms): 20 s (400 k-points, 7 steps) and 20 s (864 k-points, 4 steps) on 4 vCPUs (AMD EPYC).", "r²SCAN single point with band energies (5 atoms, 512 k-points, bands at 187 k-points): 23 s on 4 vCPUs (AMD EPYC).", "Together these used 6.9 vCPU-minutes."]}}